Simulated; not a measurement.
{"formula": "Y3Ag3ZrSe8", "space_group": "R-3m", "property": "refractive index and optical absorption", "method": {"name": "r²SCAN+rVV10 by independent particles, moved to HSE06's gap, without excitons, local fields, phonons or spin–orbit coupling", "program": "dft", "known_error": "In our tests on 54 crystals with direct gaps over 1.2 eV, it missed the refractive index measured below the gap by 3% on average, while Abbe numbers were about a quarter too high, and absorption near the edge was often only half the measured."}, "notes": ["The onsets share the error of HSE06's gap. In our tests on nine compounds of Cu with an early transition metal, HSE06 was usually too wide, by 0.3 eV on average, and in two such oxides of Ag it was within 0.25.", "Coordinates of k are in the reciprocal axes of the conventional cell.", "The remaining notes are on the crystal's structure and ground state.", "r²SCAN+rVV10 puts Cu's and Ag's filled d levels too high, so such a compound's gap is typically 0.6 to 1.1 eV too narrow, and can close."], "caution": "Some of these results are doubtful; see the notes after them.", "values": {"refractive_index_at_long_wavelengths": 2.76, "electronic_permittivity": 7.61, "refractive_index_at_589_nm": 3.16, "refractive_index_at_589_nm_by_polarisation": {"across c": 3.24, "along c": 3.0}, "birefringence_at_long_wavelengths": 0.124, "birefringence_at_589_nm": 0.238, "abbe_number": null, "onset_of_direct_absorption_at_1_per_μm_eV": 2.23, "onset_above_band_gap_eV": 0.33, "onset_of_direct_absorption_at_10_per_μm_eV": 2.58, "direct_absorption_at_589_nm_per_μm": 0.12, "efficiency_of_an_ideal_solar_cell_0.5_μm_thick_by_direct_absorption_percent": 15.4}, "structure": {"cell": {"a": 8.147, "c": 19.475}, "sites": [["Ag", "9d", 0.5, 0, 0.5], ["Y", "9e", 0.5, 0, 0], ["Zr", "3a", 0, 0, 0], ["Se", "6c", 0, 0, 0.2505], ["Se", "18h", 0.1597, 0.8403, 0.0792]], "relaxed_in": "r²SCAN+rVV10", "starting_structure": "a calculated one from the Alexandria database"}, "ground_state": {"method": "r²SCAN+rVV10", "program": "dft", "energy_above_hull_meV_per_atom": 49, "magnetic_order": "none"}, "notes_on_the_results": {"notes": ["Every transition is moved up by 0.56 eV, which makes the least direct gap 1.98 eV, as in HSE06. The band gap in HSE06 is 1.90 eV, and without phonons nothing is absorbed between the two.", "The transition across r²SCAN+rVV10's least direct gap, at the zone-boundary point k = (0, 0, 1.5), is weak: its Kane energy 2|p|²/m is 0.06 eV, as a mean over polarisations (0.09 across c and 0.00 along c). That is summed over the 2 transitions within about 0.03 eV of the lowest. The first transition at that point whose mean Kane energy is 1 eV or more lies 0.59 eV higher.", "The polarisations' onsets lie close together: their spread, from where one reaches 1 per μm to where all do, is 0.07 eV.", "Up to 9 eV, the mean ε₂, smoothed by 0.1 eV, has peaks of 5.3 at 2.8 eV, 6.4 at 3.4 eV and 12 at 5.9 eV.", "Light of 589 nm lies above the direct gap, so the index there is the real part of a complex one, which we haven't tested and which can change fast with the wavelength. The mean index rises by 0.5453 from 656 to 486 nm, for an Abbe number of 4.0, which doesn't count, since the crystal absorbs at or near those wavelengths.", "Sunlight (AM1.5G) offers 17.1 mA/cm² above the band gap of 1.90 eV, of which a film 500 nm thick on a mirror, with no reflection at its front, absorbs 10.6 by direct transitions. With only the radiative loss of a perfect absorber with that gap, a film's efficiency would be 15.4%.", "Spin–orbit coupling, which is left out, narrows the band gap by 0.10 eV, and may move the onsets by as much."]}, "run_times": {"this_property": ["HSE06 single point with band energies (15 atoms, 50 k-points, bands at 5 k-points): 60 s on 16 vCPUs (AMD EPYC).", "r²SCAN+rVV10 single point with independent-particle optics (15 atoms, 4×4×4 k-mesh, 204 bands, k·p interpolation between the k-points): 1.9 min on 4 vCPUs (AMD EPYC).", "r²SCAN+rVV10 single point with independent-particle optics (15 atoms, 4×4×4 k-mesh, 1 k-point for the optics, 43 empty bands): 70 s on 4 vCPUs (AMD EPYC).", "Together these used 28 vCPU-minutes."]}}